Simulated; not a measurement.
{"material": "La7Ni3", "space_group": "P6_3mc (186)", "method": "Plane-wave PAW DFT in our DFT code, on a perfect, fully ordered crystal, which may really be disordered, or stable only at another pressure or temperature. The main method, r²SCAN, relaxed it at 0 K within its space group, and searched its primitive cell for a lower electronic or magnetic state. Its Fermi surface is in r²SCAN, PBEsol, LAK (the meta-GGA of Lebeda, Aschebrock and Kümmel), HSE06 and r²SCAN with spin–orbit coupling, all from that structure and any moments, with no further search. Spin–orbit coupling is left out unless it's named. The interpolated bands were cut into sheets at a row of energies, for a thermal mean at 295 K, and Chambers's formula was summed over the electrons' semiclassical orbits on them, without magnetic breakdown. Except in any section on phonons, the scattering isn't calculated. Every state is assumed to have either the same mean free path λ or the same relaxation time, whose size then cancels from the weak-field Hall coefficient. In r²SCAN, PBEsol, LAK, HSE06 and r²SCAN with spin–orbit coupling the sheets are the program's coarser ones, since the run with the usual ones failed. The Hall tensors for assumed scattering in r²SCAN, PBEsol, LAK, HSE06 and r²SCAN with spin–orbit coupling, at 295 K, and any bands' parts of them, come instead from further runs, in which our own code summed the weak-field limit of Chambers's formula over the sheets' triangles, with no orbits. Those sheets were cut at the usual accuracy.", "definitions": "The Hall tensor R is that of E = (R B) × J, and is negative for electrons. Its mean is a third of its trace. The Hall density is 1/|eR|, from that mean, and counts the carriers only for a single round pocket. ρλ is the resistivity times an equal path, and its mean is that of the mean conductivity. The Hall mobility is the size of the mean R over the mean resistivity, so in an anisotropic metal it mixes directions. It's left out where the anisotropy is extreme, or puts it above the mobility for every choice of axes. The ballistic conductance is per area of the named plane. x lies along a, y in the plane of a and b, and z at right angles to both.", "tests": "Our tests, as shares of a Hall tensor's largest component (or of 0.5e-10 m³/C, if that is more), for assumed scattering: in the main method, finer meshes and sheets moved about 4,000 metals' tensors at 0 K by a median 0.3%, about one in 100 by over 10%, and the worst by 56%. Our own sum over the triangles stands in for the orbits where the usual sheets failed, where ρλ differs over tenfold between directions, or where the tensors at 0 and 295 K lie very far apart. In PBEsol, VASP with BoltzTraP2 repeated 131 cells of up to 8 atoms within a median 2.5% for equal paths and 5% for equal times, though a tenth were over about 20% off, and the worst 73%. The finer settings moved the mean transverse magnetoresistance at 100 T nm by a median 0.3% of itself and up to 20%, where it's over 0.001%. HSE06's k-mesh is twice as coarse as the others', and neither it nor the phonons' meshes were tested.", "lab_check": "Our Hall coefficients missed their lab check, which was fixed beforehand for equal paths. In 15 nonmagnetic compounds at room temperature, two of them silicides and none an aluminide, the main method's differed from the measured ones by a median 59%, with one sign wrong, and 5 of 14 elements' signs were wrong too. For equal times the compounds' differed by 57%, with no sign wrong. With the phonons' own scattering they differed by 39%, with no sign wrong, in the 14 that gave a value. Most of the measurements are of films or were read off figures, and three doubtful ones were left out. Other studies of three of our worst misses, which we looked for only afterwards, differ from those used by up to tenfold and lie nearer to ours, so these figures may overstate our errors up to twofold.", "series": ["The La–Ni system: Hall coefficients", "Crystals in P6_3mc with 2+6+6 La and 6 X in the primitive cell: Hall coefficients"], "doubts": ["Some of these results are doubtful; see the notes after them."], "with_the_phonons'_scattering": "Its phonons weren't calculated, so its stability is unchecked too.", "Hall_coefficient_at_295_K_for_assumed_scattering_1e-10_m3_C": {"r²SCAN": {"equal_mean_free_paths": {"field along a": 2.6, "field along c": -11.2, "mean": -2.01}, "equal_relaxation_times": {"field along a": 3.52, "field along c": -9.7, "mean": -0.886}}, "PBEsol": {"equal_mean_free_paths": {"field along a": 1.8, "field along c": -8.22, "mean": -1.54}, "equal_relaxation_times": {"field along a": 1.95, "field along c": -8.11, "mean": -1.41}}, "LAK": {"equal_mean_free_paths": {"field along a": 3.18, "field along c": -10.8, "mean": -1.48}, "equal_relaxation_times": {"field along a": 4.72, "field along c": -9.59, "mean": -0.051}}, "HSE06": {"equal_mean_free_paths": {"field along a": 4.79, "field along c": -11.4, "mean": -0.608}, "equal_relaxation_times": {"field along a": 6.19, "field along c": -10.4, "mean": 0.66}}, "r²SCAN with spin–orbit coupling": {"equal_mean_free_paths": {"field along a": 2.77, "field along c": -11.9, "mean": -2.12}, "equal_relaxation_times": {"field along a": 3.49, "field along c": -10.5, "mean": -1.16}}}, "its_mean_for_equal_paths": {"sign": "All 5 methods with a value have it negative, though they share that assumption.", "range_across_methods_1e-10_m3_C": 1.51, "as_percent_of_their_mean_size": 97.0, "equal_times_give_the_opposite_sign_in": ["HSE06"]}, "from_that_mean": {"r²SCAN": {"sign": "as of electrons", "Hall_density_1e22_per_cm3": 3.11, "Hall_density_per_atom": 0.886, "Hall_mobility_for_each_nm_of_path_cm2_V_s": 0.641}, "PBEsol": {"sign": "as of electrons", "Hall_density_1e22_per_cm3": 4.05, "Hall_density_per_atom": 1.15, "Hall_mobility_for_each_nm_of_path_cm2_V_s": 0.519}, "LAK": {"sign": "as of electrons", "Hall_density_1e22_per_cm3": 4.23, "Hall_density_per_atom": 1.2, "Hall_mobility_for_each_nm_of_path_cm2_V_s": 0.459}, "r²SCAN with spin–orbit coupling": {"sign": "as of electrons", "Hall_density_1e22_per_cm3": 2.95, "Hall_density_per_atom": 0.838, "Hall_mobility_for_each_nm_of_path_cm2_V_s": 0.659}}, "by_band_in_r²SCAN_for_equal_paths": {"about": "The bands near the Fermi level, upwards in energy, but for those with next to no part. Two that a screw axis sticks together on a face of the zone count as one.", "bands": [{"percent_of_the_conductivity": 0.0, "part_of_the_mean_Hall_coefficient_1e-10_m3_C": 0.015}, {"percent_of_the_conductivity": 22.4, "part_of_the_mean_Hall_coefficient_1e-10_m3_C": 5.31}, {"percent_of_the_conductivity": 61.8, "part_of_the_mean_Hall_coefficient_1e-10_m3_C": 0.2}, {"percent_of_the_conductivity": 15.8, "part_of_the_mean_Hall_coefficient_1e-10_m3_C": -7.53}]}, "magnetoresistance": {"about": "The rise of the resistivity in a field, in % and to no finer than 0.001, for equal paths. It depends only on the field times the path. A mean is over fields and currents along x, y and z. These values have no lab check.", "transverse_mean": {"r²SCAN": {"100 T nm": 6.0, "1000 T nm": 120.0}, "PBEsol": {"100 T nm": 6.0, "1000 T nm": 130.0}, "LAK": {"100 T nm": 5.8, "1000 T nm": 120.0}, "HSE06": {"100 T nm": 5.3, "1000 T nm": 110.0}, "r²SCAN with spin–orbit coupling": {"100 T nm": 5.8, "1000 T nm": 120.0}}, "longitudinal_mean": {"r²SCAN": {"100 T nm": 3.0, "1000 T nm": 38.0}, "PBEsol": {"100 T nm": 2.7, "1000 T nm": 36.0}, "LAK": {"100 T nm": 2.9, "1000 T nm": 37.0}, "HSE06": {"100 T nm": 2.5, "1000 T nm": 34.0}, "r²SCAN with spin–orbit coupling": {"100 T nm": 2.7, "1000 T nm": 36.0}}, "in_r²SCAN_at_100_T_nm": {"field along x": {"current along x": 3.7, "current along y": 7.9, "current along z": 3.1}, "field along y": {"current along x": 7.9, "current along y": 3.8, "current along z": 3.1}, "field along z": {"current along x": 7.1, "current along y": 7.1, "current along z": 1.5}}}, "Fermi_surface": {"r²SCAN": {"rho_lambda_1e-16_ohm_m2": {"along a": 36.7, "along c": 24.2, "mean": 31.3}, "mean_speed_1e5_m_s": 2.12, "ballistic_conductance_1e15_S_m2": {"(0001)": 0.283, "(10-10)": 0.215, "(11-20)": 0.218, "(10-11)": 0.26}}, "PBEsol": {"rho_lambda_1e-16_ohm_m2": {"along a": 35.0, "along c": 22.7, "mean": 29.7}, "mean_speed_1e5_m_s": 2.02, "ballistic_conductance_1e15_S_m2": {"(0001)": 0.3, "(10-10)": 0.225, "(11-20)": 0.23, "(10-11)": 0.275}}, "LAK": {"rho_lambda_1e-16_ohm_m2": {"along a": 37.6, "along c": 24.9, "mean": 32.1}, "mean_speed_1e5_m_s": 2.12, "ballistic_conductance_1e15_S_m2": {"(0001)": 0.273, "(10-10)": 0.21, "(11-20)": 0.211, "(10-11)": 0.253}}, "HSE06": {"rho_lambda_1e-16_ohm_m2": {"along a": 35.5, "along c": 26.1, "mean": 31.7}, "mean_speed_1e5_m_s": 2.51, "ballistic_conductance_1e15_S_m2": {"(0001)": 0.267, "(10-10)": 0.216, "(11-20)": 0.221, "(10-11)": 0.251}}, "r²SCAN with spin–orbit coupling": {"rho_lambda_1e-16_ohm_m2": {"along a": 38.0, "along c": 24.6, "mean": 32.2}, "mean_speed_1e5_m_s": 2.05, "ballistic_conductance_1e15_S_m2": {"(0001)": 0.277, "(10-10)": 0.208, "(11-20)": 0.211, "(10-11)": 0.254}}}, "at_0_K": {"Hall_coefficient_1e-10_m3_C": {"r²SCAN": {"equal_mean_free_paths": {"field along a": -3.33, "field along c": -22.4, "mean": -9.69}, "equal_relaxation_times": {"field along a": 4.45, "field along c": -10.2, "mean": -0.448}}}, "largest_change_of_a_component_with_finer_meshes_and_sheets_in_r²SCAN": {"equal_mean_free_paths": {"1e-10_m3_C": 0.062, "percent_of_the_largest_component": 0.3}, "equal_relaxation_times": {"1e-10_m3_C": 0.032, "percent_of_the_largest_component": 0.3}}}, "copper_calculated_likewise": {"Hall_coefficient_at_295_K_1e-10_m3_C": {"with_the_phonons'_scattering": {"r²SCAN": -0.399, "PBEsol": -0.389, "RPBE": -0.477}, "equal_mean_free_paths": {"r²SCAN": -0.357, "PBEsol": -0.358, "LAK": -0.35, "HSE06": -0.375}, "equal_relaxation_times": {"r²SCAN": -0.452, "PBEsol": -0.453, "LAK": -0.444, "HSE06": -0.472}}, "transverse_magnetoresistance_at_100_T_nm_percent": {"r²SCAN": 0.027, "PBEsol": 0.027, "LAK": 0.027, "HSE06": 0.028}}, "structure_in_r²SCAN": {"conventional_cell": {"lengths_A": [10.0291, 10.0291, 6.5339], "angles_deg": [90.0, 90.0, 120.0]}, "primitive_vectors_A": [[10.0291, 0.0, 0.0], [-5.0145, 8.6854, 0.0], [0.0, 0.0, 6.5339]], "fractional_sites": [["La", 0.3333, 0.6667, 0.9998], ["La", 0.6667, 0.3333, 0.4998], ["La", 0.1256, 0.8744, 0.2281], ["La", 0.1256, 0.2512, 0.2281], ["La", 0.7488, 0.8744, 0.2281], ["La", 0.8744, 0.1256, 0.7281], ["La", 0.8744, 0.7488, 0.7281], ["La", 0.2512, 0.1256, 0.7281], ["La", 0.4626, 0.5374, 0.5456], ["La", 0.4626, 0.9252, 0.5456], ["La", 0.0748, 0.5374, 0.5456], ["La", 0.5374, 0.4626, 0.0456], ["La", 0.5374, 0.0748, 0.0456], ["La", 0.9252, 0.4626, 0.0456], ["Ni", 0.1872, 0.8128, 0.77], ["Ni", 0.1872, 0.3743, 0.77], ["Ni", 0.6257, 0.8128, 0.77], ["Ni", 0.8128, 0.1872, 0.27], ["Ni", 0.8128, 0.6257, 0.27], ["Ni", 0.3743, 0.1872, 0.27]]}, "notes_on_the_results": {"doubts": ["In HSE06 the program warned of a possible lower state, with a gap or unpaired spins, though true metals can get that warning too. None was searched for.", "In r²SCAN its bands' parts of the mean Hall coefficient for equal paths nearly cancel, so unequal scattering could change even its sign.", "In r²SCAN, PBEsol and LAK the Hall tensor's terms change sharply with energy, which our row of energies may not resolve, so at 295 K it may be 10% off or more."]}, "run_times": ["r²SCAN relaxation of the crystal, with a search for lower electronic states, in our DFT code (20 atoms): 1,109 s on 32 vCPUs (Intel Xeon).", "r²SCAN Fermi sheets at 295 K, with their orbits in a magnetic field, in our DFT code, in which at least one calculation stopped for want of memory: 684 s on 16 vCPUs (AMD EPYC 9755).", "r²SCAN Fermi sheets at 295 K, with their orbits in a magnetic field, in our DFT code (20 atoms): 196 s on 16 vCPUs (AMD EPYC).", "r²SCAN Fermi sheets at 0 K, with their orbits in a magnetic field, in our DFT code, 2 runs (20 atoms): 127 to 519 s each on 16 vCPUs (AMD EPYC, Intel Xeon).", "PBEsol Fermi sheets at 295 K, with their orbits in a magnetic field, in our DFT code, in which at least one calculation stopped for want of memory: 346 s on 16 vCPUs (AMD EPYC).", "PBEsol Fermi sheets at 295 K, with their orbits in a magnetic field, in our DFT code (20 atoms): 183 s on 16 vCPUs (Intel Xeon).", "LAK Fermi sheets at 295 K, with their orbits in a magnetic field, in our DFT code, in which at least one calculation stopped for want of memory: 556 s on 16 vCPUs (Intel Xeon).", "LAK Fermi sheets at 295 K, with their orbits in a magnetic field, in our DFT code (20 atoms): 190 s on 16 vCPUs (Intel Xeon).", "HSE06 Fermi sheets at 295 K, with their orbits in a magnetic field, in our DFT code, in which at least one calculation stopped for want of memory: 2,330 s on 16 vCPUs (Intel Xeon).", "HSE06 Fermi sheets at 295 K, with their orbits in a magnetic field, in our DFT code (20 atoms): 247 s on 16 vCPUs (AMD EPYC).", "r²SCAN with spin–orbit coupling Fermi sheets at 295 K, with their orbits in a magnetic field, in our DFT code, in which at least one calculation stopped for want of memory, 2 runs: 1,040 to 2,277 s each on 16 vCPUs (Intel Xeon).", "r²SCAN with spin–orbit coupling Fermi sheets at 295 K, with their orbits in a magnetic field, in our DFT code (20 atoms): 758 s on 32 vCPUs (AMD EPYC 9755).", "r²SCAN Fermi sheets at 295 K, for the sum over their triangles, in our DFT code (20 atoms): 1,162 s on 16 vCPUs (AMD EPYC 9755).", "PBEsol Fermi sheets at 295 K, for the sum over their triangles, in our DFT code (20 atoms): 1,313 s on 16 vCPUs (Intel Xeon).", "LAK Fermi sheets at 295 K, for the sum over their triangles, in our DFT code (20 atoms): 1,770 s on 16 vCPUs (Intel Xeon).", "HSE06 Fermi sheets at 295 K, for the sum over their triangles, in our DFT code (20 atoms): 1,695 s on 16 vCPUs (AMD EPYC).", "r²SCAN with spin–orbit coupling Fermi sheets at 295 K, for the sum over their triangles, in our DFT code, in which at least one calculation stopped for want of memory: 415 s on 16 vCPUs (AMD EPYC).", "r²SCAN with spin–orbit coupling Fermi sheets at 295 K, for the sum over their triangles, in our DFT code, in which at least one calculation stopped for want of memory: 773 s on 32 vCPUs (AMD EPYC).", "r²SCAN with spin–orbit coupling Fermi sheets at 295 K, for the sum over their triangles, in our DFT code (20 atoms): 5,532 s on 32 vCPUs (AMD EPYC)."]}